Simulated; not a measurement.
{"formula": "Mo3Al2GeSi3", "space_group": "C2", "property": "Bader charges", "method": {"name": "r²SCAN, with Bader's analysis of the density", "program": "our DFT code", "known_error": "In our tests on over 100 crystals, our DFT code's and VASP's mean charges of an element differed by 0.01 e in the median, and by about 0.3 e at most, in perchlorates, where our DFT code's match a calculation with all the electrons."}, "notes": ["Sites are numbered by element in the order of the structure's list, and are given only where an element's atoms differ by 0.05 e or more.", "A Bader charge is not an oxidation state: in a salt it's usually smaller, and in an alloy it also counts how the atoms share the space.", "Our own script averages the atoms' charges, and gives any maximum of the density on a bond between two like atoms of a non-metal or metalloid to those atoms.", "Electrons between the atoms, as in an electride, count as an atom's unless the density has a maximum there."], "values": {"mean_charges_e": {"Mo": -0.37, "Al": 1.74, "Ge": -0.28, "Si": -0.69}, "charges_of_unlike_sites_e": {"Mo1": -0.16, "Mo2": -0.48, "Si1": -0.64, "Si2": -0.72}, "mean_basin_volumes_Å3": {"Mo": 17.4, "Al": 6.4, "Ge": 14.5, "Si": 16.0}}, "structure": {"cell": {"a": 4.718, "b": 8.194, "c": 6.589, "beta": 90.01}, "sites": [["Mo", "2a", 0, 0, 0], ["Mo", "4c", 0.2479, 0.2471, 0.673], ["Al", "4c", 0.2425, 0.4155, 0.3364], ["Ge", "2a", 0, 0.6606, 0], ["Si", "2a", 0, 0.3399, 0], ["Si", "4c", 0.2487, 0.0807, 0.3375]], "relaxed_in": "r²SCAN", "starting_structure": "a calculated one, made by putting other elements into a structure from the Materials Project or the Crystallography Open Database and relaxing it with the learned potential PET-OMat"}, "ground_state": {"method": "r²SCAN", "program": "our DFT code", "energy_above_hull_meV_per_atom": 22, "magnetic_order": "none"}, "run_times": {"this_property": ["Our DFT code, r²SCAN single point with Bader charges (9 atoms, 648 k-points): 23 s on 16 vCPUs (AMD EPYC)."]}}